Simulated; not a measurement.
{"formula": "Pd5In3", "space_group": "Cmmm", "property": "relaxed structure and formation energy", "method": {"name": "r²SCAN", "program": "dft", "known_error": "On alloys and other crystals with few anions or none in our tests, it missed measured formation enthalpies by 0.05 eV per atom and volumes by 1.5% on average. Its competing phases and elements may have used any of our builds. Put on one zero, their energies agreed within 0.13 meV per atom in nine of ten, but about one magnetic run in fifty ended in another state."}, "notes": ["A learned potential took the relaxation's first steps, and DFT finished it. No distortion of lower symmetry was looked for, except any that an order of spins or orbitals brings, so the crystal may be unstable against one.", "The hull is built from a list of measured and predicted phases of these elements, in the same method. Most of those were relaxed by a learned potential and then loosely by DFT, which in a few left the potential's cell as it was.", "In our tests the cohesive energies of 22 transition metals missed by 0.4 eV per atom on average, and a compound carries its elements' errors in proportion.", "The states at the Fermi level are averaged over about 0.1 eV.", "A label such as Pd1 counts that element's sites, in the structure's order.", "The formation energy is relative to fcc Pd (ferromagnetic in r²SCAN, unlike the real metal; the moments lower that metal by about 10 meV per Pd atom) and tetragonal In."], "values": {"formation_energy_eV_per_atom": -0.574, "energy_above_hull_meV_per_atom": 4, "cohesive_energy_eV_per_atom": 4.04, "band_gap_eV": 0.0, "states_at_fermi_level_per_eV_per_atom": 0.44, "unenhanced_sommerfeld_coefficient_mJ_per_K2_per_mol_of_atoms": 1.03, "density_g_per_cm3": 10.88, "volume_Å3_per_atom": 16.73, "magnetic_order": "none", "dimensions_of_bonding": 3, "is_polar": false, "nearest_neighbours_Å": {"Pd–In": 2.69, "Pd–Pd": 2.83}, "neighbours": {"Pd1": "4 In at 2.78 Å and 8 Pd (4 at 2.83 and 4 at 2.97 Å) [cuboctahedron]", "Pd2": "6 Pd (2 at 2.83 and 4 at 2.99 Å) and 6 In (2 at 2.83 and 4 at 2.84 Å) [cuboctahedron]", "Pd3": "6 In (2 at 2.69, 2 at 2.78 and 2 at 2.92 Å) and 6 Pd (2 at 2.97 and 4 at 2.99 Å)", "In1": "8 Pd (4 at 2.69 and 4 at 2.83 Å) and 4 In at 3.19 Å [distorted cuboctahedron]", "In2": "10 Pd (4 at 2.78, 4 at 2.84 and 2 at 2.92 Å) and 2 In at 3.19 Å"}, "lowest_mixture_of_other_formulas": [{"formula": "Pd13In9", "space_group": "P-3m1", "share_of_atoms": 0.55, "formation_energy_eV_per_atom": -0.588, "structure_is_by_analogy": true}, {"formula": "Pd2In", "space_group": "Pnma", "share_of_atoms": 0.45, "formation_energy_eV_per_atom": -0.566, "structure_is_from": "the Materials Project"}], "energy_above_that_mixture_meV_per_atom": 4}, "measured": ["Measured on In3Pd5 (Pbam): volume 16.35 Å³/atom (diffraction)."], "structure": {"cell": {"a": 7.543, "b": 8.435, "c": 4.206}, "sites": [["Pd", "2a", 0, 0, 0], ["Pd", "4e", 0.25, 0.25, 0], ["Pd", "4h", 0.2784, 0, 0.5], ["In", "2b", 0.5, 0, 0], ["In", "4j", 0, 0.2162, 0.5]], "relaxed_in": "r²SCAN", "before_relaxation": {"source": "a calculated one from the Alexandria database", "space_group": "Cmmm", "cell": {"a": 7.644, "b": 8.535, "c": 4.226}, "sites": [["Pd", "2a", 0, 0, 0], ["Pd", "4e", 0.25, 0.25, 0], ["Pd", "4h", 0.2765, 0, 0.5], ["In", "2b", 0.5, 0, 0], ["In", "4j", 0, 0.2171, 0.5]]}}, "notes_on_the_results": {"notes": ["Another structure of this formula, a measured one (COD 1539292) in space group Pbam, lies 5 meV per atom below the crystal, which counts as a tie, and has nearly the same volume.", "No lower state came from starting with parallel spins."]}, "run_times": {"relaxation_and_ground_state": ["The learned potential PET-MAD, first guess at the structure, which DFT may not use (8 atoms): 15 s on 4 vCPUs (Intel Xeon).", "r²SCAN single point, 5 runs (8 atoms): from 12 s (250 k-points, light settings) to 29 s (686 k-points) on 4 vCPUs (Intel Xeon), summing to 1.7 min.", "r²SCAN relaxation, 2 runs (8 atoms): 8 s (686 k-points, 6 steps) and 9 s (300 k-points, 5 steps) on 16 vCPUs.", "r²SCAN single point with band energies (8 atoms, 336 k-points, bands at 274 k-points): 10 s on 16 vCPUs (AMD EPYC).", "Together these used 15 vCPU-minutes."]}}